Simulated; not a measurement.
{"formula": "Rb3CuF5", "space_group": "P4/mbm", "property": "effective masses", "method": {"name": "r²SCAN without spin–orbit coupling or phonons, as the bare bands' conductivity masses, averaged over each edge's carriers at 300 K", "program": "The DFT code and BoltzTraP2 26.3.1"}, "notes": ["A carrier's mass is the harmonic mean over directions.", "The distance to the next band is the least at one k-point, among the states within 0.1 eV of the edge.", "A density-of-states mass is that of one band with both spins which would hold as many carriers.", "Spin–orbit coupling splits a degenerate valence top, and can make the holes' density-of-states mass lighter.", "The moments are held in their order, which a real crystal may have lost at 300 K. Another order, even of nearly the same energy, can halve or double a heavy mass.", "Values are capped at 50 mₑ. A heavier mass is only rough, and the interpolation's noise can make it far too light.", "The remaining notes are on the crystal's structure and ground state.", "r²SCAN can choose the wrong magnetic order, or give one to a crystal that really has none."], "caution": "Some of these results are doubtful; see the notes after them.", "values": {"electron_mass_mₑ": "over 50", "electron_masses_by_direction_mₑ": {"in the ab plane": "over 50", "along c": "over 50"}, "electron_density_of_states_mass_mₑ": 26, "effective_density_of_conduction_states_at_300_K_per_cm3": 3.4e+21, "conduction_bottom_at": "R", "distance_to_the_next_conduction_band_of_its_spin_eV": 0.0, "distance_to_the_conduction_bottom_of_the_other_spin_eV": 2.24, "hole_mass_mₑ": "over 50", "hole_masses_by_direction_mₑ": {"in the ab plane": "over 50", "along c": "over 50"}, "hole_density_of_states_mass_mₑ": 25, "effective_density_of_valence_states_at_300_K_per_cm3": 3.1e+21, "valence_top_at": "M", "distance_to_the_next_valence_band_of_its_spin_eV": 0.0, "distance_to_the_valence_top_of_the_other_spin_eV": 0.43}, "structure": {"cell": {"a": 7.337, "c": 6.366}, "sites": [["Rb", "2a", 0, 0, 0], ["Rb", "4h", 0.1739, 0.6739, 0.5], ["Cu", "2d", 0, 0.5, 0], ["F", "2b", 0, 0, 0.5], ["F", "8k", 0.3709, 0.8709, 0.2039]], "relaxed_in": "r²SCAN", "starting_structure": "a calculated one from the Alexandria database"}, "ground_state": {"method": "r²SCAN", "program": "dft", "energy_above_hull_meV_per_atom": 39, "magnetic_order": "ferromagnetic", "kind_of_order_is_decided_in_this_method": false}, "notes_on_the_results": {"notes": ["Electrons, whose edge lies at R: 770 mₑ in the ab plane and 71 along c, with a harmonic mean of 180. Their density-of-states mass, that of one band with both spins which would hold as many carriers as all their valleys do, is 26.3 mₑ. Two bands of one spin meet at the edge, to within 5 meV. The other spin's edge lies about 2.24 eV higher.", "Holes, whose edge lies at M: 830 mₑ in the ab plane and 82 along c, with a harmonic mean of 210. Their density-of-states mass, that of one band with both spins which would hold as many carriers as all their valleys do, is 24.7 mₑ. Two bands of one spin meet at the edge, to within 5 meV. The other spin's edge lies about 0.43 eV lower.", "HSE06 puts the valence top at Z, so the holes' masses may differ from these.", "The gap of these bands, 2.43 eV, is well under HSE06's, 5.23, but HSE06 can overstate the gaps of such compounds, so either may be the nearer.", "The remaining notes are on the crystal's structure and ground state.", "The magnetic order is undecided, since the lowest states are too close to rank with confidence.", "Without a U, the gap in r²SCAN of a compound with moments on an open d shell can be several times too narrow."], "on_the_method": {"known_error": "We have no test on magnets or on bands as narrow as its electrons' and holes', whose masses depend strongly on the functional, and whose real carriers often hop as small polarons."}}, "run_times": {"this_property": ["r²SCAN single point with band energies, 4 runs (18 atoms, 108 k-points, spin-polarised): from 18 s (bands at 26 k-points) to 77 s (bands at 320 k-points) on 16 vCPUs (Intel Xeon), summing to 2.8 min.", "BoltzTraP2, band interpolation and Boltzmann transport (18 atoms, 8 bands, 26 irreducible k-points): 3 s on 4 vCPUs (AMD EPYC).", "Together these used 45 vCPU-minutes."]}}